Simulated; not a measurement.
{"formula": "Ca2Ni2Au", "space_group": "Immm", "property": "Mössbauer parameters", "of": {"nucleus": "197Au"}, "method": {"name": "r²SCAN", "program": "dft", "known_error": "Those of linear gold(I) were 11 to 38% too small, and those of square-planar gold(III) up to 1.9 mm/s off, most of all where the measured one is near zero."}, "notes": ["Spin–orbit coupling is left out, which can move the gradients at and beside Au. In our tests it moved some heavy elements' by next to nothing, and Bi's in Bi₂Se₃ by over half.", "The line was fitted to shifts from −1.47 to +2.45 mm/s, so one outside that range may be further off."], "structure": {"cell": {"a": 4.344, "b": 5.174, "c": 8.551}, "sites": [["Ca", "4i", 0, 0, 0.2996], ["Ni", "4g", 0, 0.271, 0], ["Au", "2b", 0, 0.5, 0.5]], "relaxed_in": "r²SCAN", "starting_structure": "a guess, made by putting other elements into a known structure and scaling its cell"}, "values": {"sites": {"Au": {"isomer_shift_mm_per_s": null, "quadrupole_splitting_mm_per_s": 2.82, "Vzz_1e21_V_per_m2": 24.2, "asymmetry": 0.8, "Vzz_axis": "along c"}}}, "ground_state": {"method": "r²SCAN", "program": "dft", "energy_above_hull_meV_per_atom": 85, "magnetic_order": "none"}, "notes_on_the_results": {"notes": ["The parameters are for atoms at rest. Velocities are for the γ ray of 77.3 keV. The splitting has the sign of eQVzz, for the ground level's tabulated quadrupole moment Q of +547 mb (Stone, IAEA, INDC(NDS)-0833, 2021).", "At Au the isomer shift comes out as +5.55 mm/s.", "By Löwdin's projections in the DFT code, Au's d orbitals hold 9.65 electrons, and dxy + dx²−y² − (dxz + dyz)/2 − dz² is −0.04, with z along the axis of Vzz. These counts move charge from anions to cations, so they compare only between sites with like neighbours, and to about 0.03 electron. A positive imbalance makes Vzz more positive, but uneven p orbitals, which aren't counted, often outweigh it.", "The isomer shift is against a source in Pt, from the density at the nucleus by a straight line that is fitted to the measured shifts of 12 sites. It misses those by nearly a fifth of their range, so the shift isn't given as a value."]}, "run_times": {"this_property": ["r²SCAN single point with electric field gradients (5 atoms, 4,320 k-points): 1.8 min on 4 vCPUs (Intel Xeon).", "r²SCAN single point with electric field gradients on a coarser k-mesh as a check (5 atoms, 1,920 k-points): 42 s on 4 vCPUs (Intel Xeon).", "r²SCAN single point (5 atoms, 960 k-points): 21 s on 4 vCPUs (AMD EPYC).", "Together these used 11 vCPU-minutes."]}}